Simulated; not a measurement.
{"formula": "PdAl", "space_group": "Pm-3m", "property": "surface energy and work function", "of": {"face": "(1 1 1)", "terminations": ["Pd, with Al at 0.88 Å beneath it as cut", "Al, with Pd at 0.88 Å beneath it as cut"]}, "method": {"name": "r²SCAN on a slab", "program": "dft", "known_error": "In our r²SCAN tests, work functions were 0.2 eV too low on average and up to 0.7 (37 faces of 16 crystals), and five elements' mean surface energies within 21% of measurement; compounds' are untested."}, "notes": ["The surface stress is rough: in our test on one face of a metal, it went from 0.8 to 1.9 N/m with the mesh and the thickness.", "The cut breaks 37.2 Pd–Al (2.64 Å), 18.6 Al–Al (3.05 Å) and 18.6 Pd–Pd (3.05 Å) bonds per nm², for the two new faces together.", "The slab's two sides differ, so its energy and stress are their means, and any pair of numbers is in the order of the terminations.", "The slab is bare and stoichiometric. A learned potential (PET-OMat) chose its cut and starting positions, from which r²SCAN relaxed it, with its middle held. A reconstruction may have been missed, and no other thickness was tried.", "The remaining notes are on the crystal's structure and ground state.", "A real form can lie above another if it is made at high pressure or temperature. DFT can also misrank two forms, as r²SCAN puts rutile above anatase, and hcp Co above bcc."], "structure": {"cell": {"a": 3.052}, "sites": [["Pd", "1a", 0, 0, 0], ["Al", "1b", 0.5, 0.5, 0.5]], "relaxed_in": "r²SCAN", "starting_structure": "a calculated one from the Materials Project", "slab": {"atoms": 18, "thickness_A": 15.9, "surface_cell": {"a": 4.32, "b": 4.32, "gamma": 60.0}}}, "values": {"mean_surface_energy_J_per_m2": 1.63, "work_function_eV": [4.46, 4.49], "mean_tensile_surface_stress_averaged_over_directions_N_per_m": 2.3, "outer_atoms_move_out_from_slab_middle_A": [{"Pd": -0.28}, {"Al": -0.13}]}, "ground_state": {"method": "r²SCAN", "program": "dft", "energy_above_hull_meV_per_atom": 35, "magnetic_order": "none"}, "notes_on_the_results": {"notes": ["Another cut of this face gives 1.56 J/m².", "The remaining notes are on the crystal's structure and ground state.", "The crystal lies 35 meV per atom above another structure of this formula, one from the Materials Project in space group P2_13."]}, "run_times": {"this_property": ["The learned potential PET-OMat, first guess at the structure, which DFT may not use (2 atoms): 6 s on 4 vCPUs (Intel Xeon).", "The learned potential PET-OMat, screening and relaxations of candidate slabs, 3 runs (at most 112 atoms): from 21 s (1 face) to 71 s (7 faces) on 16 vCPUs, summing to 1.9 min.", "r²SCAN relaxation in a fixed cell (14 atoms, 108 k-points, cell with vacuum, 4 steps): 42 s on 4 vCPUs (Intel Xeon Platinum 8488C).", "r²SCAN relaxation in a fixed cell, 5 runs (cell with vacuum): from 7 s (20 atoms, 81 k-points, 4 steps) to 25 s (36 atoms, 45 k-points, 5 steps) on 16 vCPUs (AMD EPYC), summing to 74 s.", "r²SCAN single point, 8 runs: from 11 s (2 atoms, 7,128 k-points) to 90 s (14 atoms, 234 k-points, cell with vacuum) on 4 vCPUs, summing to 4.0 min.", "r²SCAN single point, 4 runs (cell with vacuum): from 13 s (20 atoms, 169 k-points) to 28 s (36 atoms, 104 k-points) on 16 vCPUs (AMD EPYC), summing to 73 s.", "Together these used 89 vCPU-minutes.", "These runs were for 6 cuts of its faces together."]}}